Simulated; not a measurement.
{"formula": "MnFe2Ge2", "space_group": "Pmma", "property": "altermagnetism and spin splitting", "method": {"name": "r²SCAN", "program": "dft", "known_error": "Its classing of a given order agreed with a second analysis for all 137 antiferromagnets in our tests, so it is as sure as the calculated order and structure."}, "notes": ["The remaining notes are on the crystal's structure and ground state.", "r²SCAN puts the magnetic metals Cr, Fe and Co too low in energy beside many of their compounds, so one that has been made can seem unstable, most of all where that element is among its competing phases.", "r²SCAN can give a metal moments that are too large, or that the real one lacks, and can choose the wrong order."], "caution": "The crystal's structure or ground state is in some doubt; see the notes after the results.", "values": {"is_altermagnet": false, "largest_spin_moment_within_a_sphere_μB": 3.51, "best_other_order_less_best_altermagnet_meV_per_magnetic_atom": -119}, "structure": {"cell": {"a": 5.166, "b": 4.023, "c": 6.776}, "sites": [["Mn", "2a", 0, 0, 0], ["Fe", "2d", 0, 0.5, 0.5], ["Fe", "2f", 0.25, 0.5, 0.1817], ["Ge", "2e", 0.25, 0, 0.3779], ["Ge", "2f", 0.25, 0.5, 0.8206]], "relaxed_in": "r²SCAN", "starting_structure": "a calculated one from the Alexandria database"}, "ground_state": {"method": "r²SCAN", "program": "dft", "energy_above_hull_meV_per_atom": 65, "magnetic_order": "antiferromagnetic"}, "notes_on_the_results": {"notes": ["In the calculated order, spins are parallel out to 2.58 Å, and opposed in half of the Fe2–Mn pairs at 2.69 Å and in none of the Fe2–Fe2 pairs at 3.57 Å. An element's sites are numbered as they come in the structure. The real crystal's pattern can be another.", "It isn't an altermagnet, since a translation takes one spin's atoms to the other's, which makes the two spins' bands the same at every k-point. Of the orders that were searched, the best altermagnet lies 119 meV per Mn or Fe atom higher. That compares the best order of each sort on the structure and k-points of the search's rougher runs, and so leaves out what each gains by relaxing.", "The remaining notes are on the crystal's structure and ground state.", "In its magnetic order, a distortion shifts atoms by up to 0.08 Å, which is averaged out in the structure that is given."]}}